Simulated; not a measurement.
{"material": "ZnO with Sr on 4.17% of the cation sites, stress-free", "series": ["ZnO with 2 X on cation sites, in a cell of 48 formula units, stress-free: the element X changes", "ZnO with n Sr on cation sites, in a cell of 48 formula units, stress-free: the number n changes"], "method": "Plane-wave PAW DFT in our DFT code, with static nuclei, in a neutral periodic cell of 48 formula units, Zn46Sr2O48. Structures were searched with the learned potential PET-MAD, which also proposed the steps, and relaxed on r²SCAN+rVV10's forces at the k-point (¼, ¼, ¼). Values in r²SCAN, PBEsol and LDA are each relaxed again in that functional, on its own lattice, and HSE06's are single points on the r²SCAN+rVV10 structures. Energies, gaps and charges are taken on four k-points that include Γ, after a search for lower electronic states, which also tries spin in the main method, and in the others if the gap is narrow. A gap is between the last filled and the first empty level there, a defect's included. The smooth cutoff is centred at 570 eV, or 510 eV in HSE06. The cell's size and c/a are free, and it keeps its hexagonal or cubic shape. The cations are in one fixed quasi-random arrangement. Coordinations are Hoppe's effective ones, with their weighted bond lengths. The layered structure is the wurtzite's own cell, relaxed with each column's mean buckling held at zero, so it needn't be a minimum. Rock salt and zinc blende have a quasi-random arrangement of their own. Two cells' levels are lined up by the mean electrostatic potential at their O atoms. There is no vibrational, surface or interface energy.", "known_errors": ["The checks against measurements give mean differences, for r²SCAN+rVV10 unless another method is named. Our marks were set beforehand. A value's is in brackets, and changes between compositions or stresses have to be within 50% of their size, with 80% going the right way.", "The lattice constant a, against AlScN and GaScN films: 0.8% off on 13 values (mark 1%); the changes are 31% off; 9 of 9 go the right way. This met our marks.", "The ratio c/a, against AlScN, AlBN, GaScN and ZnMgO films: 0.9% off on 20 values (mark 1.5%); the changes are 33% off; 12 of 12 go the right way. This met our marks.", "The HSE06 gap, against AlScN, AlBN, AlYN and ZnMgO films: 12% off on 13 values (mark 10%); the changes are 39% off; 7 of 8 go the right way. This missed our marks.", "The dopant's share past which rock salt is lower than wurtzite, against where it first appears in films: 33% off on 4 values (mark 25%). This missed our marks. It's 49% against 35 to 40% in AlScN, 37% against 58% in ZnMgO, and 19% against 30% in AlCrN.", "Other dopants weren't checked, nor the effects of vacancies or strain.", "VASP's r²SCAN+rVV10 differs by 1% on 7 energies (of 339 meV per formula unit on average).", "In undoped crystals, on 33 energies (of 350 meV per formula unit on average), the differences from the RPA are 3% for r²SCAN+rVV10, 5% for r²SCAN, 9% for PBEsol, 6% for LDA and 4% for HSE06.", "A doped cell's stress-free phases are searched twice, the second time harder. So a lower form may remain.", "Another quasi-random arrangement of the dopants changed 36 energies between phases by 5% on average, and 27 meV per formula unit at most."], "energy_over_the_wurtzite_phase_meV_per_formula_unit": {"layered hexagonal (held flat)": {"r²SCAN+rVV10": 116.2, "r²SCAN": 126.5, "PBEsol": 126.2, "LDA": 129.3, "HSE06": 137.6, "methods_agree_on_the_sign": "yes"}, "rock salt": {"r²SCAN+rVV10": 159.9, "r²SCAN": 212.7, "PBEsol": 223.1, "LDA": 215.4, "HSE06": 268.3, "methods_agree_on_the_sign": "yes"}, "zinc blende": {"r²SCAN+rVV10": 20.1, "r²SCAN": 20.6, "PBEsol": 16.5, "LDA": 15.8, "HSE06": 25.2, "methods_agree_on_the_sign": "yes"}}, "lowest_of_these": {"r²SCAN+rVV10": "wurtzite", "r²SCAN": "wurtzite", "PBEsol": "wurtzite", "LDA": "wurtzite", "HSE06": "wurtzite"}, "changes": {"from": "ZnO, stress-free", "the layered hexagonal (held flat) phase's energy over the wurtzite phase's, in meV per formula unit": {"r²SCAN+rVV10": 8.6, "r²SCAN": 7.7, "PBEsol": 4.5, "LDA": 4.9, "HSE06": 6.4, "methods_agree_on_the_sign": "yes"}, "the rock salt phase's energy over the wurtzite phase's, in meV per formula unit": {"r²SCAN+rVV10": 8.2, "r²SCAN": 6.8, "PBEsol": -1.1, "LDA": -1.3, "HSE06": 4.9, "methods_agree_on_the_sign": "too close to tell"}, "the zinc blende phase's energy over the wurtzite phase's, in meV per formula unit": {"r²SCAN+rVV10": 2.7, "r²SCAN": 2.6, "PBEsol": 2.5, "LDA": 2.6, "HSE06": 2.3, "methods_agree_on_the_sign": "yes"}, "the wurtzite phase's gap, in eV": {"r²SCAN+rVV10": 0.1, "r²SCAN": 0.09, "PBEsol": 0.11, "LDA": 0.1, "HSE06": 0.07, "methods_agree_on_the_sign": "yes"}, "the wurtzite phase's last filled and first empty levels, in eV": {"HSE06": [-0.12, -0.05]}}, "phases": {"wurtzite": {"search": "PET-MAD relaxed 51 starts, of which 51 kept this phase, and r²SCAN+rVV10 refined 2.", "r²SCAN+rVV10": {"a_A": 3.254, "c_A": 5.223, "c_over_a": 1.605, "mean_u": 0.3808, "least_and_most_buckling_of_a_column_A": [0.42, 0.66], "volume_per_cation_site_A3": 23.95, "by_element": {"Zn": {"coordination": 4.0, "bond_A": 1.97, "bader_charge_e": 1.28}, "Sr": {"coordination": 4.0, "bond_A": 2.331, "bader_charge_e": 1.55}, "O": {"coordination": 3.9, "bond_A": 1.973, "bader_charge_e": -1.29}}}, "r²SCAN": {"a_A": 3.264, "c_A": 5.239}, "PBEsol": {"a_A": 3.257, "c_A": 5.239}, "LDA": {"a_A": 3.215, "c_A": 5.178}, "gap_eV": {"r²SCAN+rVV10": 1.31, "r²SCAN": 1.35, "PBEsol": 0.83, "LDA": 0.91, "HSE06": 2.64}}, "layered hexagonal (held flat)": {"r²SCAN+rVV10": {"a_A": 3.44, "c_A": 4.494, "c_over_a": 1.306, "mean_u": 0.5, "least_and_most_buckling_of_a_column_A": [0.0, 0.0], "volume_per_cation_site_A3": 23.02, "by_element": {"Zn": {"coordination": 4.3, "bond_A": 2.023, "bader_charge_e": 1.3}, "Sr": {"coordination": 4.9, "bond_A": 2.331, "bader_charge_e": 1.52}, "O": {"coordination": 4.2, "bond_A": 2.027, "bader_charge_e": -1.31}}}, "r²SCAN": {"a_A": 3.446, "c_A": 4.523}, "PBEsol": {"a_A": 3.438, "c_A": 4.528}, "LDA": {"a_A": 3.4, "c_A": 4.459}, "gap_eV": {"r²SCAN+rVV10": 1.48, "r²SCAN": 1.53, "PBEsol": 0.99, "LDA": 1.1, "HSE06": 2.76}, "last_filled_and_first_empty_levels'_shifts_from_the_wurtzite_phase_eV": {"HSE06": [-0.09, 0.03]}}, "rock salt": {"search": "PET-MAD relaxed 51 starts, of which 51 kept this phase, and r²SCAN+rVV10 refined 2.", "r²SCAN+rVV10": {"a_A": 4.296, "volume_per_cation_site_A3": 19.83, "by_element": {"Zn": {"coordination": 5.9, "bond_A": 2.133, "bader_charge_e": 1.33}, "Sr": {"coordination": 6.0, "bond_A": 2.349, "bader_charge_e": 1.52}, "O": {"coordination": 5.8, "bond_A": 2.138, "bader_charge_e": -1.33}}}, "r²SCAN": {"a_A": 4.31}, "PBEsol": {"a_A": 4.305}, "LDA": {"a_A": 4.253}, "gap_eV": {"r²SCAN+rVV10": 1.64, "r²SCAN": 1.63, "PBEsol": 0.95, "LDA": 1.17, "HSE06": 2.83}, "last_filled_and_first_empty_levels'_shifts_from_the_wurtzite_phase_eV": {"HSE06": [0.0, 0.19]}}, "zinc blende": {"search": "PET-MAD relaxed 51 starts, of which 51 kept this phase, and r²SCAN+rVV10 refined 2.", "r²SCAN+rVV10": {"a_A": 4.574, "volume_per_cation_site_A3": 23.92, "by_element": {"Zn": {"coordination": 4.0, "bond_A": 1.969, "bader_charge_e": 1.28}, "Sr": {"coordination": 4.0, "bond_A": 2.325, "bader_charge_e": 1.54}, "O": {"coordination": 3.9, "bond_A": 1.972, "bader_charge_e": -1.29}}}, "r²SCAN": {"a_A": 4.588}, "PBEsol": {"a_A": 4.582}, "LDA": {"a_A": 4.524}, "gap_eV": {"r²SCAN+rVV10": 1.21, "r²SCAN": 1.25, "PBEsol": 0.73, "LDA": 0.82, "HSE06": 2.53}, "last_filled_and_first_empty_levels'_shifts_from_the_wurtzite_phase_eV": {"HSE06": [0.01, -0.1]}}}, "r²SCAN+rVV10_structure_of_the_wurtzite_phase": {"cell_A": [[9.762, 0.0, 0.0], [0.0, 11.272, 0.0], [0.0, 0.0, 10.446]], "fractional_positions": {"Zn": "0.9996 0.0022 0.9988; 0.1633 0.2529 0.9983; 0.0041 0.1687 0.2523; 0.1650 0.4213 0.2502; 0.9976 0.9988 0.5000; 0.1637 0.2607 0.5011; 0.0013 0.1665 0.7481; 0.1667 0.4182 0.7504; 0.9991 0.5000 0.0011; 0.1667 0.7465 0.9996; 0.0021 0.6674 0.2500; 0.1605 0.9121 0.2413; 0.9941 0.4986 0.5002; 0.1602 0.7431 0.4983; 0.0020 0.6646 0.7499; 0.1648 0.9142 0.7581; 0.3317 0.0012 0.0044; 0.5019 0.2502 0.9993; 0.3285 0.1763 0.2431; 0.4988 0.4099 0.2491; 0.5027 0.2588 0.4994; 0.3321 0.1694 0.7583; 0.4963 0.4152 0.7508; 0.3329 0.4997 0.0018; 0.4947 0.7499 0.9902; 0.3281 0.6671 0.2516; 0.5003 0.9193 0.2386; 0.3342 0.5005 0.4975; 0.5031 0.7443 0.5118; 0.3306 0.6649 0.7477; 0.5019 0.9188 0.7591; 0.6695 0.0025 0.9999; 0.8340 0.2479 0.0009; 0.6666 0.1656 0.2503; 0.8348 0.4083 0.2486; 0.6714 0.9963 0.4973; 0.8328 0.2452 0.4992; 0.6657 0.1666 0.7480; 0.8367 0.4123 0.7521; 0.6672 0.4944 0.9932; 0.8384 0.7539 0.9923; 0.8408 0.9236 0.2493; 0.6720 0.4930 0.5130; 0.8376 0.7530 0.5106; 0.6685 0.6653 0.7515; 0.8334 0.9206 0.7487", "Sr": "0.3367 0.0016 0.4908; 0.6655 0.6688 0.2537", "O": "0.0034 0.0071 0.1867; 0.1620 0.2573 0.1869; 0.0034 0.1664 0.4425; 0.1635 0.4251 0.4392; 0.0028 0.9999 0.6896; 0.1675 0.2513 0.6906; 0.0003 0.1674 0.9370; 0.1662 0.4187 0.9395; 0.9960 0.5006 0.1909; 0.1657 0.7463 0.1872; 0.9929 0.6625 0.4394; 0.1414 0.9012 0.4280; 0.9992 0.4987 0.6895; 0.1661 0.7505 0.6882; 0.0015 0.6642 0.9376; 0.1660 0.9149 0.9473; 0.3286 0.0054 0.1996; 0.5015 0.2457 0.1874; 0.3323 0.1995 0.4290; 0.5047 0.4241 0.4389; 0.3321 0.0007 0.7158; 0.4981 0.2489 0.6892; 0.3317 0.1686 0.9473; 0.4962 0.4155 0.9389; 0.3351 0.4999 0.1921; 0.4713 0.7608 0.1743; 0.3349 0.6688 0.4421; 0.5296 0.8955 0.4243; 0.3330 0.4992 0.6872; 0.4991 0.7518 0.7006; 0.3300 0.6632 0.9355; 0.5009 0.9206 0.9469; 0.6704 0.0004 0.1887; 0.8352 0.2431 0.1902; 0.6633 0.1645 0.4411; 0.8321 0.4111 0.4394; 0.6647 0.0000 0.6875; 0.8335 0.2474 0.6883; 0.6672 0.1678 0.9374; 0.8369 0.4133 0.9399; 0.6673 0.4741 0.1791; 0.8586 0.7656 0.1779; 0.6729 0.6609 0.4785; 0.8354 0.9146 0.4390; 0.6675 0.4956 0.7019; 0.8359 0.7521 0.6997; 0.6677 0.6661 0.9458; 0.8339 0.9210 0.9366"}}, "run_times": ["one phase's search with PET-MAD, and its r²SCAN+rVV10 relaxations in our DFT code, 6 runs (96 atoms): 68 to 520 s each on 8 vCPUs (AMD EPYC, Intel Xeon).", "one route's r²SCAN+rVV10 relaxations and elastic bands in our DFT code, with starts and steps from PET-MAD (96 atoms): 1,304 s on 8 vCPUs (Intel Xeon).", "r²SCAN+rVV10 single points in our DFT code, with a search for lower electronic states and Bader charges (96 atoms): 404 s on 8 vCPUs (AMD EPYC).", "the phases, bands and saddle relaxed again in r²SCAN, in our DFT code, with steps from PET-MAD (96 atoms): 402 s on 8 vCPUs (Intel Xeon).", "r²SCAN single points in our DFT code, with a search for lower electronic states (96 atoms): 459 s on 8 vCPUs (Intel Xeon).", "the phases, bands and saddle relaxed again in PBEsol, in our DFT code, with steps from PET-MAD (96 atoms): 324 s on 8 vCPUs (Intel Xeon).", "PBEsol single points in our DFT code, with a search for lower electronic states (96 atoms): 139 s on 8 vCPUs (Intel Xeon).", "the phases, bands and saddle relaxed again in LDA, in our DFT code, with steps from PET-MAD (96 atoms): 436 s on 8 vCPUs (Intel Xeon).", "LDA single points in our DFT code, with a search for lower electronic states (96 atoms): 334 s on 8 vCPUs (Intel Xeon).", "HSE06 single points in our DFT code, with a search for lower electronic states (96 atoms): 3,162 s on 16 vCPUs (Intel Xeon)."]}